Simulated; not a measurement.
{"formula": "Ni9PdSb2", "space_group": "P4/mmm", "property": "magnetic ground state among collinear orders", "method": {"name": "r²SCAN", "program": "dft", "known_error": "On metals of V to Ni other than oxides and halides in our tests, it told rightly whether a magnet has a net moment or is an antiferromagnet in 82 of 96, made strong magnets' net moments 14% too large on average, and gave moments to 13 of 22 that have no magnetic order. Its competing phases and elements may have used any of our builds. Put on one zero, their energies agreed within 0.13 meV per atom in nine of ten, but about one magnetic run in fifty ended in another state."}, "notes": ["The moments are spins alone, and a site's is that within a sphere whose radius is about 0.4 of its atom's shortest bond.", "A label such as Ni1 counts that element's sites, in the structure's order.", "The values with spin–orbit coupling rest on a further run, with no atom moved and the spins started along c. All the others leave it out.", "Moments that are too large can reverse the polarisation's sign, as they do in iron.", "In our tests r²SCAN made most magnetic metals' net moments too large, a few by over half. A weak moment can be several times too large, and even a large one may not be real."], "caution": "Some of these results are doubtful; see the notes after them.", "values": {"magnetic_order": "ferromagnetic", "kind_of_order_is_decided_in_this_method": true, "net_moment_μB_per_formula_unit": 2.22, "magnetisation_T": 0.18, "site_moments_μB": {"Ni1": 0.87, "Ni2": -0.23, "Ni4": 0.46, "Pd": 0.18}, "spin_polarisation_at_fermi_level_percent": -63, "with_spin_orbit": {"sizes_of_spin_moments_μB": {"Ni": {"from": 0.03, "to": 0.88}, "Pd": 0.19}, "net_spin_moment_μB_per_formula_unit": 2.29}, "without_it_on_the_same_k_points": {"sizes_of_spin_moments_μB": {"Ni": {"from": 0.03, "to": 0.89}, "Pd": 0.19}, "net_spin_moment_μB_per_formula_unit": 2.31}, "list_of_orders": [{"order": "parallel spins", "energy_meV_per_magnetic_atom": 0}, {"order": "spins opposed in none of the Ni1–Ni1 pairs at 3.67 Å and all of the Ni4–Ni4 pairs at 7.41 Å", "energy_meV_per_magnetic_atom": 3.9}, {"order": "spins opposed in half of the Ni1–Ni1 pairs at 3.67 Å (0.9 μB on only 1/5 of the Ni)", "energy_meV_per_magnetic_atom": 21}]}, "structure": {"cell": {"a": 3.669, "c": 10.962}, "sites": [["Ni", "1a", 0, 0, 0], ["Ni", "2e", 0, 0.5, 0.5], ["Ni", "2g", 0, 0, 0.3351], ["Ni", "4i", 0, 0.5, 0.1621], ["Pd", "1c", 0.5, 0.5, 0], ["Sb", "2h", 0.5, 0.5, 0.3273]], "relaxed_in": "r²SCAN", "starting_structure": "a calculated one from the Alexandria database"}, "ground_state": {"method": "r²SCAN", "program": "dft", "energy_above_hull_meV_per_atom": 86}, "notes_on_the_results": {"notes": ["By their coarse meshes of k-points, the list's energies can be several meV off.", "The polarisation is averaged over about 0.1 eV, and is negative since it favours the minority spin.", "This is the lowest state found from 16 collinear starts. The list's distances and energies, per magnetic atom, are from rougher runs with fewer k-points, on the structure relaxed from parallel spins. With the two compared states relaxed and with the full k-points, the best other state lies 4.4 meV per magnetic atom higher. The list leaves out further states, from +27 up. The atoms that count as magnetic here are 5/9 of the Ni."]}}